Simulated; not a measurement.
{"formula": "C12H19Cl3O2", "space_group": "P2_1", "property": "refractive index and optical absorption", "method": {"name": "r²SCAN+rVV10 by independent particles, moved to HSE06's gap, without excitons, local fields, phonons or spin–orbit coupling", "program": "dft", "known_error": "In our tests on three crystals of molecules or rare-gas atoms the refractive index was 6 to 9% too high, partly because their relaxed cells are denser than the measured ones."}, "notes": ["The onsets rest on HSE06's gap, which is too narrow in such crystals, and leave out excitons, which lower a real edge and so take back much of that error, or reverse it. In our two tests, that gap lay 0.3 and 0.4 eV above the measured edge of absorption.", "Coordinates of k are in the reciprocal axes of the conventional cell.", "The remaining notes are on the crystal's structure and ground state.", "In a crystal of molecules, the gap in r²SCAN+rVV10 was typically 35 to 45% narrower than by G₀W₀ in our tests."], "values": {"refractive_index_at_long_wavelengths": 1.62, "electronic_permittivity": 2.63, "refractive_index_at_589_nm": 1.64, "refractive_index_at_589_nm_by_polarisation": {"at 39° from a": 1.61, "along b": 1.64, "at 22° from c": 1.66}, "birefringence_at_long_wavelengths": 0.048, "birefringence_at_589_nm": 0.052, "abbe_number": 59, "onset_of_direct_absorption_at_1_per_μm_eV": 6.01, "onset_above_band_gap_eV": 0.03, "onset_of_direct_absorption_at_10_per_μm_eV": 6.88, "direct_absorption_at_589_nm_per_μm": 0, "efficiency_of_an_ideal_solar_cell_0.5_μm_thick_by_direct_absorption_percent": 0.0}, "structure": {"cell": {"a": 9.487, "b": 5.862, "c": 12.893, "beta": 107.02}, "sites": [["C", "2a", 0.0145, -0.0026, 0.265], ["C", "2a", 0.0373, 0.3271, 0.8262], ["C", "2a", 0.1094, 0.1203, 0.7927], ["C", "2a", 0.107, 0.5613, 0.6847], ["C", "2a", 0.1587, 0.3826, 0.0134], ["C", "2a", 0.1753, 0.3517, 0.6467], ["C", "2a", 0.2281, 0.5722, 0.494], ["C", "2a", 0.2309, 0.1875, 0.7427], ["C", "2a", 0.2942, 0.4126, 0.59], ["C", "2a", 0.2945, 0.5, 0.0937], ["C", "2a", 0.345, 0.1971, 0.5441], ["C", "2a", 0.4286, 0.528, 0.6676], ["H", "2a", 0.0223, 0.0264, 0.7336], ["H", "2a", 0.0579, 0.1476, 0.2348], ["H", "2a", 0.0516, 0.7795, 0.1406], ["H", "2a", 0.0612, 0.6785, 0.6172], ["H", "2a", 0.1067, 0.9171, 0.3259], ["H", "2a", 0.0862, 0.2639, 0.5851], ["H", "2a", 0.1304, 0.4954, 0.4373], ["H", "2a", 0.1512, 0.0061, 0.8621], ["H", "2a", 0.1964, 0.7369, 0.5197], ["H", "2a", 0.1932, 0.6551, 0.7448], ["H", "2a", 0.2519, 0.1103, 0.4873], ["H", "2a", 0.2763, 0.0329, 0.7177], ["H", "2a", 0.3086, 0.6057, 0.45], ["H", "2a", 0.321, 0.2679, 0.8054], ["H", "2a", 0.4006, 0.0762, 0.6072], ["H", "2a", 0.4003, 0.6897, 0.6985], ["H", "2a", 0.423, 0.244, 0.4999], ["H", "2a", 0.4816, 0.42, 0.7369], ["H", "2a", 0.5109, 0.5642, 0.6256], ["O", "2a", 0.0832, 0.2478, 0.0432], ["O", "2a", 0.1492, 0.4449, 0.9139], ["Cl", "2a", 0.2926, 0.4577, 0.2289], ["Cl", "2a", 0.2983, 0.7963, 0.0677], ["Cl", "2a", 0.4524, 0.3644, 0.0723]], "relaxed_in": "r²SCAN+rVV10", "starting_structure": "a measured one from the Crystallography Open Database"}, "ground_state": {"method": "r²SCAN+rVV10", "program": "dft", "energy_above_hull_meV_per_atom": 145, "magnetic_order": "none"}, "notes_on_the_results": {"notes": ["Every transition is moved up by 1.23 eV, which makes the least direct gap 6.00 eV, as in HSE06. The band gap in HSE06 is 5.97 eV, and without phonons nothing is absorbed between the two.", "The transition across r²SCAN+rVV10's least direct gap, at a point near k = (0.5, 0.25, 0), is forbidden or nearly so: its Kane energy 2|p|²/m is under 0.01 eV. The first transition at that point whose mean Kane energy is 1 eV or more lies 2.39 eV higher.", "The polarisations' onsets lie close together: their spread, from where one reaches 1 per μm to where all do, is 0.08 eV.", "Up to 13 eV, the mean ε₂, smoothed by 0.1 eV, has peaks of 0.88 at 7.5 eV, 1.3 at 8.5 eV, 2.0 at 9.5 eV and 4.0 at 12.1 eV.", "The remaining notes are on the crystal's structure and ground state.", "Its volume ends 5% smaller than in the measured structure from which it began. The calculation leaves out thermal and zero-point expansion."]}, "run_times": {"this_property": ["HSE06 single point with band energies (72 atoms, 12 k-points, bands at 10 k-points): 46 s on 32 vCPUs (Intel Xeon).", "r²SCAN+rVV10 single point with independent-particle optics (72 atoms, 24 k-points, 12-point k-mesh for the optics, 269 bands, k·p interpolation between the k-points): 47 s on 16 vCPUs (Intel Xeon).", "r²SCAN+rVV10 single point with independent-particle optics (72 atoms, 24 k-points, 1 k-point for the optics, 115 empty bands): 35 s on 16 vCPUs (Intel Xeon).", "Together these used 46 vCPU-minutes."]}}